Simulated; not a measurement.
{"formula": "Na3Bi", "space_group": "Fm-3m", "property": "electronic permittivity and Born charges", "method": {"name": "HSE06 perturbation theory, with the ions held, on the structure from r²SCAN+rVV10", "program": "dft", "known_error": "In our tests of HSE06 on 19 crystals without moments, the electronic permittivity was typically 2% from the measured one, and at worst 35% too low."}, "notes": ["The structure's stability wasn't tested in HSE06.", "The remaining notes are on the crystal's structure and ground state.", "Without spin–orbit coupling, the gap in r²SCAN+rVV10 of a compound of Pb, Bi or Po can be far wider than the real one, as it is in PbTe and Bi₂Te₃.", "With spin–orbit coupling a gap in r²SCAN+rVV10 is usually too narrow, so it needn't be nearer the real one than the gap without."], "caution": "Some of these results are doubtful; see the notes after them.", "values": {"electronic_permittivity": null, "refractive_index": null, "principal_refractive_indices": null, "birefringence": null, "reflectance_below_the_gap": null, "electronic_polarisability_Å3_per_formula_unit": null, "electronic_permittivity_tensor": null, "born_charges_e": null}, "structure": {"cell": {"a": 7.564}, "sites": [["Na", "4a", 0, 0, 0], ["Na", "8c", 0.25, 0.25, 0.25], ["Bi", "4b", 0.5, 0.5, 0.5]], "relaxed_in": "r²SCAN+rVV10", "starting_structure": "a calculated one from the Materials Cloud three-dimensional crystals database, as copied in the data set Massive Atomic Diversity"}, "ground_state": {"method": "r²SCAN+rVV10", "program": "dft", "energy_above_hull_meV_per_atom": 10, "magnetic_order": "none"}, "notes_on_the_results": {"notes": ["The numbers that follow are only as calculated, and are too unsure to count as results. In HSE06 the least direct gap is under our limit of 0.3 eV, below which the response to a field may not be converged.", "Electronic permittivity ε∞, with the ions held: 12.75. Well below the gap and above the vibrations, the mean gives a refractive index of 3.571.", "Born charges in e, as means over directions: Na1 +1.51, Na2 +0.88, Bi −3.26.", "Where the gap without exact exchange is narrow or closed, as it is here, HSE06's electronic permittivity can be far off.", "Spin–orbit coupling closes the gap in r²SCAN+rVV10, so these values, which leave it out, may be far off.", "The remaining notes are on the crystal's structure and ground state.", "The crystal lies 10 meV per atom above another structure of this formula, a measured one (COD 1010291) in space group P6_3/mmc."]}, "run_times": {"this_property": ["HSE06 single point (4 atoms, 4×4×4 k-mesh): 7 s on 16 vCPUs (Intel Xeon).", "HSE06 DFPT permittivity and Born charges with their ground state (4 atoms, 4×4×4 k-mesh, 10×10×10 non-uniform k-mesh for the field's response in a reduced basis, 3×3×3 k-mesh for the exact exchange in that response): 97 s on 16 vCPUs (Intel Xeon).", "Together these used 28 vCPU-minutes."]}}